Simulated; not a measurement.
{"series": "NH* → H* + N* on NiAl(110)", "what_changes": "the layer that covers the face", "about": "These values are gathered from the members' own records, and the series may have further members that aren't given here. A pair of members is compared in the methods that have both. The methods disagree on it if two put it in opposite orders, each by more than any stated margin, and it's otherwise too close to tell if one is within that margin. Signs are counted likewise. A percentage is null where the mean size is within the margin. Agreement between methods doesn't show that they're right.", "quantities": [{"quantity": "the top above the reactants, in eV", "methods_and_checks": ["Plane-wave PAW DFT. rev-vdW-DF2 made the structures and vibrations, from starts that learned potentials proposed, and r²SCAN+rVV10, optB88-vdW and RPBE are single points on those structures. optB88-vdW is close kin to rev-vdW-DF2, so their agreement shows little. RPBE has no dispersion, so it binds large fragments too weakly, to the slab and to each other. A star marks what is adsorbed. Energies are electronic, with no zero-point energy unless they say so. PET-MAD ran with D3 dispersion. A covered cell keeps its whole layer, and no barrier to getting through that is counted. Against 15 barriers of small molecules on Ru, Rh, Ir and NiAl, derived from measurements (three are those of functionals that match molecular beams, one of them RPBE), the mean absolute error was 0.41 eV (46% of the mean size) in rev-vdW-DF2, 0.50 (55%) in r²SCAN+rVV10, 0.35 (39%) in optB88-vdW and 0.16 (18%) in RPBE. On average rev-vdW-DF2 put the 7 from the gas 0.56 eV (77%) too low, the 5 splittings on the surface 0.29 eV (31%) too low and the 3 recombinations 0.28 eV (22%) too high. In rev-vdW-DF2, 29 differences between them of over 0.2 eV (0.87 on average) were 58% off, and 86% had the right sign. So rev-vdW-DF2 missed our pass mark (0.2 eV and 25%, with differences under 50% off and 85% right in sign). RPBE met it. Trends between faces are barely tested. No measured case had a halogen, a precursor or a large ligand, or was on Mo or a silicide. That check is of clean faces. Among spectators only two values were checked, water's binding among O on Ru and CO's barrier to burning among O on Rh (with 0.44 of a layer, against the measured 0.5), and the mean absolute error was 0.18 eV (20% of the mean size) in rev-vdW-DF2, 0.33 (37%) in r²SCAN+rVV10, 0.18 (21%) in optB88-vdW and 0.27 (30%) in RPBE. These are too few for a pass."], "members": [{"member": "none", "rev-vdW-DF2": 1.75, "r²SCAN+rVV10": 1.78, "optB88-vdW": 1.82, "RPBE": 1.83}, {"member": "Al(CH3)*, 7 in the cell, or 7.5 a nm²", "note": "Its own record lists doubts. ", "rev-vdW-DF2": 2.79, "r²SCAN+rVV10": 3.05, "optB88-vdW": 2.81, "RPBE": 2.75}, {"member": "O*, 10 in the cell, or 10.7 a nm²", "note": "Its own record lists doubts. ", "rev-vdW-DF2": 1.23, "r²SCAN+rVV10": 1.22, "optB88-vdW": 1.26, "RPBE": 1.29}], "agreement": {"margin": 0.05, "all methods but RPBE": {"on_each_member's_sign": {"agree": 3, "disagree": 0}, "on_each_pair's_order": {"agree": 3, "disagree": 0}}, "all methods": {"on_each_member's_sign": {"agree": 3, "disagree": 0}, "on_each_pair's_order": {"agree": 3, "disagree": 0}}, "r²SCAN+rVV10 against rev-vdW-DF2": {"on_each_member's_sign": {"agree": 3, "disagree": 0}, "on_each_pair's_order": {"agree": 3, "disagree": 0}, "mean_difference": 0.0933, "mean_absolute_difference_as_percent_of_the_mean_size": 5.2, "mean_absolute_difference_in_changes_between_members_as_percent_of_their_mean_size": 17.3}, "optB88-vdW against rev-vdW-DF2": {"on_each_member's_sign": {"agree": 3, "disagree": 0}, "on_each_pair's_order": {"agree": 3, "disagree": 0}, "mean_difference": 0.04, "mean_absolute_difference_as_percent_of_the_mean_size": 2.1, "mean_absolute_difference_in_changes_between_members_as_percent_of_their_mean_size": 3.2}, "RPBE against rev-vdW-DF2": {"on_each_member's_sign": {"agree": 3, "disagree": 0}, "on_each_pair's_order": {"agree": 3, "disagree": 0}, "mean_difference": 0.0333, "mean_absolute_difference_as_percent_of_the_mean_size": 3.1, "mean_absolute_difference_in_changes_between_members_as_percent_of_their_mean_size": 7.7}}}]}